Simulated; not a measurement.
{"formula": "Li6Zr6HCl18", "space_group": "P1", "property": "a calculation that gave no result", "of": {"calculation": "a fit to the energies of spin orders", "settings": {"transition": "Curie"}}, "method": {"name": "a fit to the energies of spin orders, for the crystal as relaxed in r²SCAN", "program": "The DFT code for the ground state"}, "notes": ["The remaining notes are on the crystal's structure and ground state.", "r²SCAN can choose the wrong magnetic order, or give one to a crystal that really has none."], "caution": "The crystal's structure or ground state is in some doubt; see the notes after the results.", "structure": {"cell": {"a": 8.899, "b": 9.686, "c": 9.702, "alpha": 110.86, "beta": 107.85, "gamma": 107.77}, "sites": [["Li", "1a", 0, 0, 0], ["Li", "1a", 0.0671, 0.5179, 0.693], ["Li", "1a", 0.2531, 0.372, 0.4439], ["Li", "1a", 0.3321, 0.8987, 0.1466], ["Li", "1a", 0.4472, 0.822, 0.5247], ["Li", "1a", 0.8816, 0.0698, 0.626], ["Zr", "1a", 0.4097, 0.3533, 0.8415], ["Zr", "1a", 0.504, 0.3111, 0.1606], ["Zr", "1a", 0.641, 0.6765, 0.2137], ["Zr", "1a", 0.688, 0.2208, 0.9347], ["Zr", "1a", 0.8284, 0.5843, 0.9829], ["Zr", "1a", 0.9142, 0.5366, 0.2982], ["H", "1a", 0.6702, 0.4378, 0.0778], ["Cl", "1a", 0.0349, 0.7494, 0.8838], ["Cl", "1a", 0.1045, 0.2546, 0.5785], ["Cl", "1a", 0.136, 0.7068, 0.2302], ["Cl", "1a", 0.1928, 0.1841, 0.9122], ["Cl", "1a", 0.2226, 0.635, 0.5644], ["Cl", "1a", 0.2945, 0.1443, 0.2615], ["Cl", "1a", 0.3541, 0.6056, 0.9695], ["Cl", "1a", 0.4063, 0.0852, 0.6575], ["Cl", "1a", 0.4552, 0.5494, 0.3347], ["Cl", "1a", 0.5064, 0.0332, 0.0178], ["Cl", "1a", 0.5617, 0.5028, 0.7143], ["Cl", "1a", 0.5986, 0.9395, 0.3773], ["Cl", "1a", 0.7314, 0.9541, 0.7703], ["Cl", "1a", 0.7666, 0.3929, 0.4319], ["Cl", "1a", 0.8192, 0.8592, 0.1245], ["Cl", "1a", 0.8765, 0.3454, 0.8122], ["Cl", "1a", 0.9206, 0.8065, 0.4879], ["Cl", "1a", 0.9765, 0.2883, 0.1739]], "relaxed_in": "r²SCAN", "starting_structure": "a calculated one from the Materials Project"}, "ground_state": {"method": "r²SCAN", "program": "dft", "energy_above_hull_meV_per_atom": 8, "magnetic_order": "ferromagnetic", "kind_of_order_is_decided_in_this_method": false}, "notes_on_the_results": {"notes": ["The calculation in r²SCAN gave no ordering temperature. The couplings were to be fitted to the energies of collinear orders. 14 runs were made, in cells of up to 62 atoms, of which 9 are left out, for moments that changed their sizes or directions. The k-meshes have 16 to 36 points. That leaves too few to fix the couplings, so there are no values. Spins that turn over or change size with their order don't follow a Heisenberg model.", "The remaining notes are on the crystal's structure and ground state.", "The crystal's relaxation began in space group R-3 with 31 atoms in the primitive cell, and didn't keep that symmetry.", "In r²SCAN, a gap as narrow as this crystal's is often half the real one, or less."]}, "run_times": {"this_calculation": ["r²SCAN single point, 14 runs (spin-polarised): from 39 s (31 atoms, 36 k-points) to 2.1 min (62 atoms, 18 k-points) on 16 vCPUs (AMD EPYC), summing to 18 min."]}}